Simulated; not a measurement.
{"formula": "BaSr2Te3", "space_group": "P-3m1", "property": "Bader charges", "method": {"name": "r²SCAN+rVV10, with Bader's analysis of the density", "program": "our DFT code", "known_error": "In our tests on over 100 crystals, our DFT code's and VASP's mean charges of an element differed by 0.01 e in the median, and by about 0.3 e at most, in perchlorates, where our DFT code's match a calculation with all the electrons."}, "notes": ["A Bader charge is not an oxidation state: in a salt it's usually smaller, and in an alloy it also counts how the atoms share the space.", "Our own script averages the atoms' charges, and gives any maximum of the density on a bond between two like atoms of a non-metal or metalloid to those atoms.", "The values leave out spin–orbit coupling.", "The remaining notes are on the crystal's structure and ground state.", "The gap in r²SCAN+rVV10 is typically 20 to 30% too narrow, by our tests.", "With spin–orbit coupling a gap in r²SCAN+rVV10 is usually too narrow, so it needn't be nearer the real one than the gap without."], "structure": {"cell": {"a": 4.794, "c": 11.76}, "sites": [["Ba", "1a", 0, 0, 0], ["Sr", "2d", "1/3", "2/3", 0.3389], ["Te", "1b", 0, 0, 0.5], ["Te", "2d", "1/3", "2/3", 0.8218]], "relaxed_in": "r²SCAN+rVV10", "starting_structure": "a calculated one from the Open Quantum Materials Database"}, "values": {"mean_charges_e": {"Ba": 1.4, "Sr": 1.49, "Te": -1.46}, "mean_basin_volumes_Å3": {"Ba": 29.1, "Sr": 20.9, "Te": 54.4}}, "ground_state": {"method": "r²SCAN+rVV10", "program": "our DFT code", "energy_above_hull_meV_per_atom": 6, "magnetic_order": "none"}, "run_times": {"this_property": ["Our DFT code, r²SCAN+rVV10 single point with Bader charges (6 atoms, 243 k-points): 17 s on 4 vCPUs (AMD EPYC)."]}}